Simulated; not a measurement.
{"formula": "Zr3Ni2Pt2As4", "space_group": "Pm", "property": "electric field gradients and quadrupole couplings", "method": {"name": "r²SCAN", "program": "our DFT code", "known_error": "In our tests on 74 crystals, 83 quadrupole couplings of various elements lay typically 10% from the measured ones, and within 25% four times in five, though small ones can be far off."}, "notes": ["The gradients are for atoms at rest. Vzz is the tensor's principal value of largest size. A coupling is the size of eQVzz/h, for the isotope's tabulated quadrupole moment Q (Stone, IAEA, INDC(NDS)-0833, 2021). A site's number counts its element's sites in the structure's order.", "Spin–orbit coupling is left out, which can move the gradients at and beside Pt. In our tests it moved some heavy elements' by next to nothing, and Bi's in Bi₂Se₃ by over half."], "caution": "Some of these results are doubtful; see the notes after them.", "values": {"sites": {"Zr1": {"Vzz_1e21_V_per_m2": -3.79, "asymmetry": 0.58, "isotope": "91Zr", "quadrupole_coupling_size_MHz": 16.1, "highest_NQR_line_MHz": 4.57}, "Zr2": {"Vzz_1e21_V_per_m2": -1.63, "asymmetry": 0.35, "isotope": "91Zr", "quadrupole_coupling_size_MHz": 6.96, "highest_NQR_line_MHz": 2.04}, "Zr3": {"Vzz_1e21_V_per_m2": 4.76, "asymmetry": 0.84, "isotope": "91Zr", "quadrupole_coupling_size_MHz": 20.3, "highest_NQR_line_MHz": 5.5}, "Ni1": {"Vzz_1e21_V_per_m2": -2.14, "asymmetry": 0.36, "isotope": "61Ni", "quadrupole_coupling_size_MHz": 8.37, "highest_NQR_line_MHz": 4.28}, "Ni2": {"Vzz_1e21_V_per_m2": 3.37, "asymmetry": 0.04, "isotope": "61Ni", "quadrupole_coupling_size_MHz": 13.2, "highest_NQR_line_MHz": 6.6}, "Pt1": {"Vzz_1e21_V_per_m2": null}, "Pt2": {"Vzz_1e21_V_per_m2": null}, "As1": {"Vzz_1e21_V_per_m2": -0.59, "asymmetry": 0.17, "Vzz_axis": "at 86° to its shortest bond (to Ni)", "isotope": "75As", "quadrupole_coupling_size_MHz": 4.42, "highest_NQR_line_MHz": 2.22}, "As2": {"Vzz_1e21_V_per_m2": 12.8, "asymmetry": 0.91, "Vzz_axis": "at 54° to its shortest bond (to Ni)", "isotope": "75As", "quadrupole_coupling_size_MHz": 96.6, "highest_NQR_line_MHz": 54.5}, "As3": {"Vzz_1e21_V_per_m2": 16.3, "asymmetry": 0.07, "Vzz_axis": "at 61° to its shortest bond (to Ni)", "isotope": "75As", "quadrupole_coupling_size_MHz": 123, "highest_NQR_line_MHz": 61.4}, "As4": {"Vzz_1e21_V_per_m2": 9.46, "asymmetry": 0.57, "Vzz_axis": "at 12° to its shortest bond (to Ni)", "isotope": "75As", "quadrupole_coupling_size_MHz": 71.2, "highest_NQR_line_MHz": 37.5}}}, "structure": {"cell": {"a": 6.569, "b": 3.883, "c": 7.421, "beta": 90.42}, "sites": [["Zr", "1a", 0, 0, 0], ["Zr", "1a", 0.484, 0, 0.8676], ["Zr", "1b", 0.5519, 0.5, 0.4941], ["Ni", "1a", 0.3961, 0, 0.2359], ["Ni", "1b", 0.6378, 0.5, 0.1286], ["Pt", "1a", 0.8614, 0, 0.6086], ["Pt", "1b", 0.1905, 0.5, 0.7441], ["As", "1a", 0.2492, 0, 0.5288], ["As", "1a", 0.766, 0, 0.2855], ["As", "1b", 0.2742, 0.5, 0.094], ["As", "1b", 0.7733, 0.5, 0.828]], "relaxed_in": "r²SCAN", "starting_structure": "a calculated one from the Open Quantum Materials Database"}, "ground_state": {"method": "r²SCAN", "program": "our DFT code", "energy_above_hull_meV_per_atom": 78, "magnetic_order": "none"}, "notes_on_the_results": {"notes": ["In 10²¹ V/m², Vzz comes out as −10.9 (asymmetry 0.85) at Pt1 and +11.6 (asymmetry 0.11) at Pt2. That isn't given as a value, since it's what is left of large parts that cancel, on which our codes have disagreed.", "By Löwdin's projections, As2's p orbital along the axis of Vzz holds 1.19 electrons, and the two across it 1.32 each on average; As3's p orbital along the axis of Vzz holds 1.16 electrons, and the two across it 1.33 each on average; As4's p orbital along the axis of Vzz holds 1.25 electrons, and the two across it 1.30 each on average. These counts move charge from anions to cations, so they compare only between sites with like neighbours, and to about 0.03 electron. In our tests an imbalance of under 0.2 electron followed the gradient poorly.", "The gradient at Ni1 and Ni2 is less sure than the known error says. In our repeats of gradients over 0.3 × 10²¹ V/m² that passed our other checks, our DFT code's and VASP's sizes differed by over a quarter at 17 of 48 sites of Ni and 12 of 44 of Ir, against 4% of all others.", "At Zr1, Zr2, Zr3, Ni1 and Ni2, a coarser mesh of k-points may change the gradient by up to a quarter, or by 0.04 × 10²¹ V/m² where it is small.", "Where the asymmetry is near 1, Vzz's sign and axis say little."]}, "run_times": {"this_property": ["Our DFT code, r²SCAN single point with electric field gradients, 2 runs (11 atoms): 34 s (480 k-points) and 59 s (960 k-points) on 16 vCPUs (AMD EPYC).", "Our DFT code, r²SCAN single point (11 atoms, 480 k-points): 31 s on 16 vCPUs (AMD EPYC).", "Together these used 33 vCPU-minutes."]}}